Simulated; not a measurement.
{"formula": "SrCaSiO4", "space_group": "P2_1/m", "property": "relaxed structure and formation energy", "method": {"name": "r²SCAN", "program": "dft", "known_error": "On oxides and halides in our tests, it missed measured formation enthalpies by 0.07 eV per atom and volumes by 1% on average. Its competing phases and elements may have used any of our builds. Put on one zero, their energies agreed within 0.13 meV per atom in nine of ten, but about one magnetic run in fifty ended in another state."}, "notes": ["A learned potential took the relaxation's first steps, and DFT finished it. No distortion of lower symmetry was looked for, except any that an order of spins or orbitals brings, so the crystal may be unstable against one.", "The hull is built from a list of measured and predicted phases of these elements, in the same method. Most of those were relaxed by a learned potential and then loosely by DFT, which in a few left the potential's cell as it was.", "A label such as O1 counts that element's sites, in the structure's order.", "The formation energy is relative to fcc Sr (ferromagnetic in r²SCAN, unlike the real metal; the moments lower that metal by about 8 meV per Sr atom), fcc Ca, diamond Si and O₂ molecules.", "The gap in r²SCAN is typically 20 to 30% too narrow, by our tests."], "structure": {"cell": {"a": 5.452, "b": 5.612, "c": 6.728, "beta": 108.6}, "sites": [["Sr", "2e", 0.2064, 0.25, 0.4281], ["Ca", "2e", 0.3057, 0.25, 0.9668], ["Si", "2e", 0.746, 0.25, 0.8111], ["O", "2e", 0.9177, 0.25, 0.0575], ["O", "2e", 0.9356, 0.25, 0.6655], ["O", "4f", 0.4523, 0.522, 0.2397]], "relaxed_in": "r²SCAN", "before_relaxation": {"source": "a calculated one from the Alexandria database", "space_group": "P2_1/m", "cell": {"a": 5.52, "b": 5.711, "c": 6.767, "beta": 108.4}, "sites": [["Sr", "2e", 0.2084, 0.25, 0.4285], ["Ca", "2e", 0.3073, 0.25, 0.9675], ["Si", "2e", 0.7504, 0.25, 0.8125], ["O", "2e", 0.9225, 0.25, 0.0592], ["O", "2e", 0.9394, 0.25, 0.6656], ["O", "4f", 0.4482, 0.5237, 0.2382]]}}, "values": {"formation_energy_eV_per_atom": -3.264, "energy_above_hull_meV_per_atom": 48, "cohesive_energy_eV_per_atom": 6.11, "band_gap_eV": 5.36, "gap_is_direct": true, "least_direct_gap_eV": 5.36, "density_g_per_cm3": 3.74, "volume_Å3_per_atom": 13.94, "magnetic_order": "none", "dimensions_of_bonding": 3, "is_polar": false, "nearest_neighbours_Å": {"Si–O": 1.62, "Ca–O": 2.32, "Sr–O": 2.49}, "neighbours": {"Sr": "8 O at 2.49 to 2.93 Å", "Ca": "8 O (6 at 2.32 to 2.55 and 2 at 3.04 Å) and 2 Si at 2.89 and 2.91 Å [1 more O at 3.20 Å]", "Si": "4 O (1 at 1.62 and 3 at 1.64 Å) [SiO₄ tetrahedron, angles 103 to 112°]", "O1": "1 Si at 1.62 Å, 3 Ca (1 at 2.38 and 2 at 3.04 Å) and 1 Sr at 2.49 Å", "O2": "1 Si at 1.64 Å, 1 Ca at 2.36 Å and 3 Sr (1 at 2.50 and 2 at 2.93 Å)", "O3": "1 Si at 1.64 Å, 2 Ca at 2.32 and 2.55 Å and 2 Sr at 2.61 and 2.73 Å"}, "shortest_distances_of_other_pairs_Å": {"Sr–Si": 3.23, "Sr–Ca": 3.32, "Ca–Ca": 3.46, "Sr–Sr": 3.91}, "lowest_mixture_of_other_formulas": [{"formula": "Ca2SiO4", "space_group": "Pnma", "share_of_atoms": 0.5, "formation_energy_eV_per_atom": -3.327, "structure_is_from": "the Materials Project"}, {"formula": "Sr2SiO4", "space_group": "P2_1/c", "share_of_atoms": 0.5, "formation_energy_eV_per_atom": -3.296, "structure_is_from": "the Materials Project"}], "energy_above_that_mixture_meV_per_atom": 48}, "measured": ["Measured on CaSrSiO4 (α'L, Pna21): density 3.946 g/cm³ (X-ray density).", "Measured on SrCaSiO4 (Pna21): volume 13.21 Å³/atom (diffraction)."], "notes_on_the_results": {"notes": ["Through its 8 O, Sr shares faces with 2 Ca, edges with 4 Sr, 2 Ca and 3 Si, and corners with 2 Sr, 4 Ca and 2 Si. Through its 8 O, Ca shares faces with 2 Sr, edges with 2 Sr, 4 Ca and 4 Si, and corners with 4 Sr and 2 Ca. Through its 4 O, Si shares edges with 3 Sr and 4 Ca, and corners with 2 Sr.", "Another structure of this formula, one from the Materials Project in space group Pna2_1, lies 44 meV per atom below the crystal. That structure has a formation energy of −3.307 eV per atom and 13.0 Å³ per atom, and is listed with 84 atoms in its primitive cell. On its own mesh of k-points, that structure's gap is 5.5 eV in r²SCAN. The Materials Project or the COD lists a sample in that space group.", "No moments survive from a start with parallel spins.", "The band gap is direct, at Γ."]}, "run_times": {"relaxation_and_ground_state": ["The learned potential PET-MAD, first guess at the structure, which DFT may not use (14 atoms): 16 s on 4 vCPUs (AMD EPYC).", "r²SCAN single point, 2 runs (14 atoms): 13 s (48 k-points, spin-polarised) and 20 s (192 k-points) on 4 vCPUs (AMD EPYC).", "r²SCAN relaxation (14 atoms, 48 k-points, 5 steps): 14 s on 4 vCPUs (AMD EPYC).", "r²SCAN single point with band energies (14 atoms, 48 k-points, bands at 102 k-points): 10 s on 16 vCPUs (AMD EPYC).", "r²SCAN single point with band energies (14 atoms, 48 k-points, bands at 5 k-points): 8 s on 4 vCPUs (AMD EPYC).", "Together these used 7.4 vCPU-minutes."]}}